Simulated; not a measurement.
{"formula": "Ba12V4O19", "space_group": "C2/m", "property": "Bader charges", "method": {"name": "r²SCAN+U (U = 1 eV on V), with Bader's analysis of the density", "program": "our DFT code", "known_error": "In our tests on over 100 crystals, our DFT code's and VASP's mean charges of an element differed by 0.01 e in the median, and by about 0.3 e at most, in perchlorates, where our DFT code's match a calculation with all the electrons."}, "notes": ["Sites are numbered by element in the order of the structure's list, and are given only where an element's atoms differ by 0.05 e or more.", "A Bader charge is not an oxidation state: in a salt it's usually smaller, and in an alloy it also counts how the atoms share the space.", "Our own script averages the atoms' charges, and gives any maximum of the density on a bond between two like atoms of a non-metal or metalloid to those atoms.", "The remaining notes are on the crystal's structure and ground state.", "r²SCAN+U can choose the wrong magnetic order, or give one to a crystal that really has none.", "A U can give moments to a compound with one d electron that really has none, as it does the metal SrVO₃, and VO₂, whose ions really pair."], "caution": "Some of these results are doubtful; see the notes after them.", "structure": {"cell": {"a": 10.255, "b": 11.913, "c": 10.276, "beta": 90.01}, "sites": [["Ba", "4g", 0, 0.2448, 0], ["Ba", "4h", 0, 0.2386, 0.5], ["Ba", "4i", 0.0743, 0, 0.7534], ["Ba", "4i", 0.2428, 0, 0.4269], ["Ba", "4i", 0.2484, 0, 0.0728], ["Ba", "4i", 0.4283, 0, 0.7607], ["V", "8j", 0.2491, 0.2499, 0.2529], ["O", "2a", 0, 0, 0], ["O", "2b", 0, 0.5, 0], ["O", "2c", 0, 0, 0.5], ["O", "8j", 0.1125, 0.1532, 0.2507], ["O", "8j", 0.1135, 0.3456, 0.7379], ["O", "8j", 0.242, 0.3481, 0.3877], ["O", "8j", 0.2507, 0.3435, 0.1137]], "relaxed_in": "r²SCAN+U (U = 1 eV on V)", "starting_structure": "a calculated one from the Materials Project"}, "values": {"mean_charges_e": null}, "ground_state": {"method": "r²SCAN+U", "program": "our DFT code", "energy_above_hull_meV_per_atom": 27, "magnetic_order": "ferromagnetic", "kind_of_order_is_decided_in_this_method": false}, "notes_on_the_results": {"notes": ["A run for this analysis departs from the ground state's: a moment differs by 0.50 μB. So one of the two isn't converged, or they are in different states. For that reason its figures, which follow, don't count as the crystal's values.", "Bader charges, in e, as each element's mean: Ba +1.50, V +1.96 and O −1.35.", "The density has maxima away from the nuclei, whose 0.29 electrons per formula unit belong to no atom.", "Where an element's atoms differ, their charges by site are: Ba1 +1.58, Ba2 +1.52, Ba3 +1.51, Ba4 +1.43, Ba5 +1.52, Ba6 +1.44, O1 −1.46, O2 −1.45, O3 −1.45, O4 −1.32, O5 −1.33, O6 −1.33 and O7 −1.32.", "The atoms' regions have mean volumes, in Å³, of: Ba 24.1, V 8.6 and O 15.7.", "The remaining notes are on the crystal's structure and ground state.", "The lowest calculated mixture of competing phases rests on the fitted energy of V, with which that metal's compounds are usually off by 0.1 eV for each of its atoms, and seldom by over 0.3. Alloys and other metal-rich compounds of V are left out in r²SCAN+U, and one of them might lower the mixture.", "The magnetic order is undecided, since the lowest states are too close to rank with confidence.", "The ground state's Fermi level lies about 0.2 eV below a gap of about 0.3 eV, with 3 holes between them for every 35 atoms.", "The crystal comes out as a metal with its U, which suits insulators: a U favours moments, and an order of charges or orbitals that would open a gap can be missed."]}, "run_times": {"this_property": ["Our DFT code, r²SCAN+U single point with Bader charges (35 atoms, 192 k-points, spin-polarised): 3.3 min on 16 vCPUs (AMD EPYC)."]}}